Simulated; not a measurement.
{"formula": "BaNi2V2O8", "space_group": "R-3", "property": "Bader charges", "method": {"name": "r²SCAN+U (U = 2.4 eV on Ni and 1 eV on V), with Bader's analysis of the density", "program": "our DFT code", "known_error": "In our tests on over 100 crystals, our DFT code's and VASP's mean charges of an element differed by 0.01 e in the median, and by about 0.3 e at most, in perchlorates, where our DFT code's match a calculation with all the electrons."}, "notes": ["Sites are numbered by element in the order of the structure's list, and are given only where an element's atoms differ by 0.05 e or more.", "A Bader charge is not an oxidation state: in a salt it's usually smaller, and in an alloy it also counts how the atoms share the space.", "Our own script averages the atoms' charges, and gives any maximum of the density on a bond between two like atoms of a non-metal or metalloid to those atoms.", "The remaining notes are on the crystal's structure and ground state.", "In our tests on oxides of divalent Mn or Ni, the gap in r²SCAN with a U was mostly too narrow, by up to 1.8 eV.", "r²SCAN+U can choose the wrong magnetic order, or give one to a crystal that really has none."], "values": {"mean_charges_e": {"Ba": 1.68, "Ni": 1.39, "V": 2.24, "O": -1.12}, "charges_of_unlike_sites_e": {"O1": -1.04, "O2": -1.14}, "mean_basin_volumes_Å3": {"Ba": 24.0, "Ni": 8.4, "V": 7.3, "O": 13.6}}, "structure": {"cell": {"a": 5.021, "c": 22.643}, "sites": [["Ba", "3a", 0, 0, 0], ["Ni", "6c", 0, 0, 0.1694], ["V", "6c", 0, 0, 0.425], ["O", "6c", 0, 0, 0.3516], ["O", "18f", 0.0028, 0.3448, 0.781]], "relaxed_in": "r²SCAN+U (U = 2.4 eV on Ni and 1 eV on V)", "starting_structure": "a measured one from the Crystallography Open Database"}, "ground_state": {"method": "r²SCAN+U", "program": "our DFT code", "energy_above_hull_meV_per_atom": 0, "magnetic_order": "antiferromagnetic"}, "run_times": {"this_property": ["Our DFT code, r²SCAN+U single point with Bader charges (13 atoms, 256 k-points, spin-polarised): 17 s on 16 vCPUs (AMD EPYC)."]}}